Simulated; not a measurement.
{"formula": "GaSb", "space_group": "F-43m", "property": "a dopant's or impurity's charge states, levels and formation energy", "of": {"defect": "Pd on Ga's site"}, "series": ["Guests on Ga's site in GaSb (F-43m)", "Pd on Ga's site in different crystals"], "results": {"r²SCAN+rVV10": {"method": {"name": "r²SCAN+rVV10 supercell at one k-point, searched from several starting structures in PBEsol, corrected for its size, and set against HSE06's band edges, with the energies of the states that are stable or nearly so from a larger supercell of 128 atoms at four k-points", "program": "VASP 6.6.1 for the supercells and the alignment of the band edges, and our DFT code for the host's permittivities, gap in HSE06 and competing phases, with our own scripts for the search, the relaxations and the size correction", "known_error": "As it's run here, against 33 measured levels of 4d and 5d metals on a site (21 in Si or Ge), this method was 0.18 eV off on average, or 14% of the gap (35% at worst), and mostly too high, where guessing mid-gap is 26% off. Any that it didn't find in the gap (5) count as at its edge. That passed our mark. The tests of the method as it's run here weren't blind: the calculation, and our rules for which values count, were refined after results on those cases had been seen, though nothing was fitted to them. Formation energies were checked only for 8 interstitial 3d metals in Si, and were 0.43 eV (16%) from measured ones on average, and mostly too low.", "formation_energies": "They are VASP's, all raised by 0.05 eV, which is our DFT code's difference from it on single points at a charge of −1, each with its own elements. That is because VASP's PAW files here are lighter."}, "values": {"host_band_gap_in_HSE06_eV": 0.88, "stable_charges": [0, -1, -2], "further_charges_may_be_stable": true, "transition_levels": [{"charges": "0/-1", "above_valence_band_eV": 0.38, "below_conduction_band_eV": 0.49}, {"charges": "-1/-2", "above_valence_band_eV": 0.55, "below_conduction_band_eV": 0.33}], "formation_energy_with_fermi_level_at_valence_band_top_eV": {"0": 1.95, "-1": 2.33, "-2": 2.88, "-3": 4.27}, "formation_energy_with_fermi_level_in_mid_gap_eV": 1.89, "growth_for_these_energies": {"favours_the_defect": "most", "chemical_potentials_from_elements_at_0_K_eV": {"Pd": -0.97, "Ga": -0.37}, "in_equilibrium_with": ["solid PdSb₂ from the Materials Project", "solid PdGa from the Materials Project"]}, "unpaired_electrons": {"0": 1, "-1": 0, "-2": 1}}, "bader_charges": {"method": "Bader's partition of r²SCAN+rVV10's density in our DFT code, on VASP's structures and spins, in units of e. They are usually much smaller than formal charges.", "by_the_cell's_charge": {"0": {"guest": -0.47, "atom_that_it_replaces": 0.37, "nearest_neighbours": [{"element": "Sb", "count": 4, "mean_charge": -0.14, "in_the_perfect_crystal": -0.37}]}, "−1": {"guest": -0.53, "atom_that_it_replaces": 0.37, "nearest_neighbours": [{"element": "Sb", "count": 4, "mean_charge": -0.15, "in_the_perfect_crystal": -0.37}]}, "−2": {"guest": -0.55, "atom_that_it_replaces": 0.37, "nearest_neighbours": [{"element": "Sb", "count": 4, "mean_charge": -0.18, "in_the_perfect_crystal": -0.37}]}}}, "second_code": {"method": "Our DFT code repeated the stable states in r²SCAN+rVV10 as single points on VASP's structures and spins, with its own PAW files and its own energies of the elements. It then searched each for a lower electronic state, with the spin free and the atoms held. The structures, the band edges, any change in a larger supercell and any hydrogen-like estimate are taken from the first calculation, so those aren't checked.", "levels_above_valence_band": {"(0/−1)": {"VASP_eV": 0.38, "dft_eV": 0.39, "difference_as_percent_of_the_gap": 0.1}, "(−1/−2)": {"VASP_eV": 0.55, "dft_eV": 0.55, "difference_as_percent_of_the_gap": -0.8}}, "formation_energy_from_the_elements_in_mid_gap": {"VASP_eV": 1.25, "dft_eV": 1.29, "difference_as_percent": 3.6}, "search_by_charge": {"0": "It found no state more than 0.05 eV lower.", "−1": "It found no state more than 0.05 eV lower.", "−2": "It found no state more than 0.05 eV lower."}}}, "HSE06": {"method": {"name": "HSE06 supercell at one k-point, with the atoms relaxed from where r²SCAN+rVV10 left them after a search in PBEsol, and corrected for its size, with r²SCAN+rVV10's changes of energy in a larger supercell of 128 atoms at four k-points", "program": "Our DFT code, after the semilocal runs in VASP 6.6.1, with our own scripts for the search, the relaxations and the size correction", "known_error": "As it's run here, against 33 measured levels of 4d and 5d metals on a site (21 in Si or Ge), this method was 0.12 eV off on average, or 10% of the gap (32% at worst), and mostly too high, where guessing mid-gap is 26% off. Any that it didn't find in the gap (6) count as at its edge. That passed our mark. The tests of the method as it's run here weren't blind: the calculation, and our rules for which values count, were refined after results on those cases had been seen, though nothing was fitted to them."}, "values": {"host_band_gap_eV": 0.88, "stable_charges": null, "transition_levels": [{"charges": "+1/0", "above_valence_band_eV": null, "below_conduction_band_eV": null}, {"charges": "0/-1", "above_valence_band_eV": 0.27, "below_conduction_band_eV": 0.6, "doubt": "One of its states may have a widely spread carrier, so it is less sure"}, {"charges": "-1/-2", "above_valence_band_eV": 0.65, "below_conduction_band_eV": 0.23, "doubt": "One of its states may have a widely spread carrier, so it is less sure"}]}}, "DD-RSH-CAM": {"method": {"name": "DD-RSH-CAM supercell at one k-point, with the atoms relaxed from where r²SCAN+rVV10 left them after a search in PBEsol, and corrected for its size, with r²SCAN+rVV10's changes of energy in a larger supercell of 128 atoms at four k-points", "program": "Our DFT code, after the semilocal runs in VASP 6.6.1, with our own scripts for the search, the relaxations and the size correction", "known_error": "As it's run here, against 31 measured levels of 4d and 5d metals on a site (21 in Si or Ge), this method was 0.17 eV off on average, or 13% of the gap (32% at worst), and mostly too high, where guessing mid-gap is 25% off. Any that it didn't find in the gap (6) count as at its edge. That passed our mark. It gave no value for 2 more. The tests of the method as it's run here weren't blind: the calculation, and our rules for which values count, were refined after results on those cases had been seen, though nothing was fitted to them."}, "values": {"host_band_gap_eV": 1.01, "stable_charges": [0, -1, -2], "further_charges_may_be_stable": true, "transition_levels": [{"charges": "0/-1", "above_valence_band_eV": 0.29, "below_conduction_band_eV": 0.72, "doubt": "Its hole may be widely spread, which in so small a cell makes it too deep"}, {"charges": "-1/-2", "above_valence_band_eV": 0.66, "below_conduction_band_eV": 0.35, "doubt": "One of its states may have a widely spread carrier, so it is less sure"}]}}}, "formation_energy_from_the_elements_in_mid_gap": {"about": "The guest comes from its element at 0 K, and any atom that it replaces returns to its own, so no compound limits their chemical potentials. The Fermi level is in the middle of HSE06's gap, and each method has its own lowest charge there. The elements have r²SCAN's structures and magnetic orders in each method, but for weak moments and moves worth under 0.05 eV, and any change that r²SCAN found in a larger supercell is added in each. Unless it's noted otherwise, the r²SCAN and rev-vdW-DF2 values are VASP's, shifted by our DFT code's difference from it on single points in r²SCAN. The HSE06 value comes from the same code and supercells as its levels, with no dispersion forces. The rev-vdW-DF2 value comes from single points in VASP on r²SCAN's structures and spins, at each charge within 0.5 eV of the lowest in r²SCAN. HSE06's and rev-vdW-DF2's formation energies haven't been checked against measurements. The charge in mid-gap is −1 in r²SCAN+rVV10, −2 in rev-vdW-DF2.", "r²SCAN+rVV10": {"program": "VASP, shifted towards our DFT code", "charge": -1, "energy_eV": 1.29}, "HSE06": {"no_value": "It isn't settled in this method."}, "rev-vdW-DF2": {"program": "VASP, shifted towards our DFT code", "charge": -2, "energy_eV": 1.12}, "agreement": {"on_the_sign": "they agree", "spread_eV": 0.17, "spread_as_percent_of_the_mean_size": 14}}, "explaining_quantities": {"about": "These are for the first supercell, and the charges that came out stable, except those whose energy is only an estimate. Each functional relaxes from the last one's structure, and stops once it's predicted to gain under 8 meV more (16 in r²SCAN, after its first step), so distances may be a few hundredths of an Å off its own minimum, or still the last one's. One k-point can split bonds that should be equal, by as much as 6% for a soft centre in a narrow gap, and so a splitting of that size doesn't show a real distortion. A guest's move off its site may be false too. Orbitals are Kohn–Sham ones at the supercell's one k-point, which misses the band edges, and count from that functional's own valence-band top with no correction for the cell's charge, so they aren't transition levels. The nearest atoms needn't all be bonded.", "host_band_edges_on_r²SCAN+rVV10's_structure_with_the_mean_potentials_aligned": {"r²SCAN+rVV10": {"valence_band_top_eV": 0.0, "conduction_band_bottom_eV": 0.5}, "HSE06": {"valence_band_top_eV": -0.2, "conduction_band_bottom_eV": 0.67}}, "host_static_permittivity_in_r²SCAN_principal_values": [16.3, 16.3, 16.3], "r²SCAN+rVV10": {"moments_and_shares": "within VASP's atomic spheres", "nearest_atoms_of_the_replaced_atom_Å": {"Sb": [2.64, 2.64, 2.64, 2.64]}, "by_charge": {"0": {"nearest_atoms_Å": {"Sb": [2.56, 2.56, 2.6, 2.59]}, "guest_off_its_site_Å": 0.07, "largest_move_of_a_host_atom_Å": 0.14, "the_cell's_moment_μB": 1, "moment_on_the_guest_μB": 0.24, "highest_filled_orbital": {"eV": -0.08, "percent_on_the_guest": 30}, "lowest_empty_orbital": {"eV": 0.17, "percent_on_the_guest": 34}}, "-1": {"nearest_atoms_Å": {"Sb": [2.55, 2.55, 2.56, 2.56]}, "guest_off_its_site_Å": 0.02, "largest_move_of_a_host_atom_Å": 0.15, "the_cell's_moment_μB": 0, "highest_filled_orbital": {"eV": 0.0, "percent_on_the_guest": 33}, "lowest_empty_orbital": {"eV": 0.5, "percent_on_the_guest": 28}}, "-2": {"nearest_atoms_Å": {"Sb": [2.54, 2.54, 2.55, 2.55]}, "guest_off_its_site_Å": 0.01, "largest_move_of_a_host_atom_Å": 0.11, "the_cell's_moment_μB": 1, "moment_on_the_guest_μB": 0.22, "highest_filled_orbital": {"eV": 0.41, "percent_on_the_guest": 27}, "lowest_empty_orbital": {"eV": 0.72, "percent_on_the_guest": 34}}}}, "HSE06": {"moments_and_shares": "Hirshfeld's and Voronoi's, in our DFT code", "nearest_atoms_of_the_replaced_atom_Å": {"Sb": [2.64, 2.64, 2.64, 2.64]}, "by_charge": {"+1": {"is_settled": false, "nearest_atoms_Å": {"Sb": [2.56, 2.56, 2.63, 2.63]}, "guest_off_its_site_Å": 0.15, "the_cell's_moment_μB": 0, "highest_filled_orbital": {"eV": -0.49, "percent_on_the_guest": 7}, "lowest_empty_orbital": {"eV": 0.37, "percent_on_the_guest": 22}}, "0": {"is_settled": false, "nearest_atoms_Å": {"Sb": [2.56, 2.57, 2.6, 2.6]}, "guest_off_its_site_Å": 0.07, "largest_move_of_a_host_atom_Å": 0.15, "the_cell's_moment_μB": 1, "moment_on_the_guest_μB": 0.28, "highest_filled_orbital": {"eV": -0.16, "percent_on_the_guest": 18}, "lowest_empty_orbital": {"eV": 0.47, "percent_on_the_guest": 24}}, "-1": {"is_settled": false, "nearest_atoms_Å": {"Sb": [2.55, 2.55, 2.56, 2.56]}, "guest_off_its_site_Å": 0.02, "largest_move_of_a_host_atom_Å": 0.17, "the_cell's_moment_μB": 0, "highest_filled_orbital": {"eV": -0.1, "percent_on_the_guest": 20}, "lowest_empty_orbital": {"eV": 0.76, "percent_on_the_guest": 21}}, "-2": {"is_settled": false, "no_atom_moved_in_this_functional": true, "nearest_atoms_Å": {"Sb": [2.54, 2.54, 2.55, 2.55]}, "guest_off_its_site_Å": 0.01, "largest_move_of_a_host_atom_Å": 0.11, "the_cell's_moment_μB": 1, "moment_on_the_guest_μB": 0.28, "highest_filled_orbital": {"eV": 0.32, "percent_on_the_guest": 16}, "lowest_empty_orbital": {"eV": 1.03, "percent_on_the_guest": 26}}}}, "DD-RSH-CAM": {"moments_and_shares": "Hirshfeld's and Voronoi's, in our DFT code", "nearest_atoms_of_the_replaced_atom_Å": {"Sb": [2.64, 2.64, 2.64, 2.64]}, "by_charge": {"+1": {"is_settled": false, "nearest_atoms_Å": {"Sb": [2.54, 2.55, 2.61, 2.61]}, "guest_off_its_site_Å": 0.15, "the_cell's_moment_μB": 0, "highest_filled_orbital": {"eV": -0.47, "percent_on_the_guest": 7}, "lowest_empty_orbital": {"eV": 0.39, "percent_on_the_guest": 21}}, "0": {"nearest_atoms_Å": {"Sb": [2.55, 2.55, 2.58, 2.58]}, "guest_off_its_site_Å": 0.06, "largest_move_of_a_host_atom_Å": 0.16, "the_cell's_moment_μB": 1, "moment_on_the_guest_μB": 0.29, "highest_filled_orbital": {"eV": -0.13, "percent_on_the_guest": 16}, "lowest_empty_orbital": {"eV": 0.49, "percent_on_the_guest": 23}}, "-1": {"nearest_atoms_Å": {"Sb": [2.54, 2.54, 2.55, 2.55]}, "guest_off_its_site_Å": 0.03, "largest_move_of_a_host_atom_Å": 0.17, "the_cell's_moment_μB": 0, "highest_filled_orbital": {"eV": -0.09, "percent_on_the_guest": 18}, "lowest_empty_orbital": {"eV": 0.77, "percent_on_the_guest": 20}}, "-2": {"nearest_atoms_Å": {"Sb": [2.54, 2.54, 2.54, 2.54]}, "guest_off_its_site_Å": 0.01, "largest_move_of_a_host_atom_Å": 0.12, "the_cell's_moment_μB": 1, "moment_on_the_guest_μB": 0.28, "highest_filled_orbital": {"eV": 0.32, "percent_on_the_guest": 14}, "lowest_empty_orbital": {"eV": 1.04, "percent_on_the_guest": 25}}}}}, "structure": {"host": {"relaxed_in": "r²SCAN+rVV10", "relaxed_by": "our DFT code", "cell": {"a": 6.105}, "sites": [["Ga", "4a", 0, 0, 0], ["Sb", "4c", 0.25, 0.25, 0.25]], "starting_structure": "a calculated one from the Materials Project"}, "defect_in_r²SCAN+rVV10": {"supercell_vectors_Å": [[9.157, 0.0, -9.157], [0.0, 9.157, -9.157], [9.157, 9.157, 0.0]], "the_16_nearest_atoms_from_the_guest_by_charge_Å": {"0": [["Sb", 1.54, 1.33, 1.55], ["Sb", -1.54, 1.32, -1.55], ["Sb", -1.47, -1.55, 1.48], ["Sb", 1.47, -1.55, -1.48], ["Ga", -3.04, 2.95, -0.04], ["Ga", -0.05, 2.95, -3.04], ["Ga", 3.05, 2.94, 0.07], ["Ga", 0.07, 2.95, 3.06], ["Ga", 3.04, -0.02, -3.03], ["Ga", -3.03, -0.01, 3.04], ["Ga", 3.04, -3.07, 0.0], ["Ga", -3.04, -3.08, 0.02], ["Ga", 0.02, -3.09, -3.04], ["Ga", -0.01, -3.08, 3.05], ["Ga", 3.09, -0.06, 3.09], ["Ga", -3.09, -0.06, -3.09]], "-1": [["Sb", 1.47, 1.47, 1.48], ["Sb", -1.46, 1.48, -1.48], ["Sb", -1.41, -1.57, 1.45], ["Sb", 1.43, -1.57, -1.43], ["Ga", -2.97, 0.01, 2.99], ["Ga", 2.99, 0.01, -2.97], ["Ga", -3.02, 0.08, -3.02], ["Ga", 3.03, 0.09, 3.04], ["Ga", -3.03, -3.04, 0.02], ["Ga", -3.02, 3.07, -0.06], ["Ga", 3.03, 3.06, 0.07], ["Ga", 3.05, -3.04, 0.0], ["Ga", 0.02, -3.05, -3.04], ["Ga", -0.05, 3.08, -3.03], ["Ga", 0.07, 3.07, 3.04], ["Ga", 0.0, -3.05, 3.07]], "-2": [["Sb", 1.46, 1.47, 1.47], ["Sb", -1.46, 1.48, -1.47], ["Sb", -1.44, -1.52, 1.46], ["Sb", 1.46, -1.51, -1.45], ["Ga", -3.0, -0.03, 3.01], ["Ga", 3.01, -0.03, -3.0], ["Ga", -3.01, 0.08, -3.02], ["Ga", 3.02, 0.08, 3.02], ["Ga", 3.02, 3.04, 0.07], ["Ga", -3.02, 3.04, -0.06], ["Ga", -3.03, -3.04, 0.05], ["Ga", 0.07, 3.04, 3.03], ["Ga", 0.05, -3.04, -3.03], ["Ga", -0.06, 3.05, -3.03], ["Ga", 3.04, -3.04, -0.03], ["Ga", -0.03, -3.04, 3.04]]}}}, "notes": {"on all the methods": ["Charges from +1 to −3 were calculated, in a supercell of 54 atoms whose images lie 12.9 Å apart. There, at one mean-value k-point, away from Γ, VASP relaxed 33 defect structures with PBEsol, and then, with r²SCAN+rVV10, the best at each charge that the defect held. A relaxation stops, often at its first step in the second functional, once it is predicted to gain under 4 meV more in the first or 8 meV in the second (16 after its first step), and that gain is counted. One that runs out of steps may have up to 50 meV left. The size correction (after Kumagai and Oba) uses a static permittivity of 16.3. Across a direct gap of only 0.53 eV that permittivity may be too large, and so the correction too small. Of the structures in PBEsol, 16 began from random distortions, at charges of +1, 0, −1 and −2. Where PBEsol left other forms near the best there, the lowest few were relaxed in r²SCAN+rVV10 too. That stage found no clearly lower state that is counted.", "Only the nearest neighbours are listed, so longer bonds may be left out.", "Every value leaves out spin–orbit coupling, which in r²SCAN+rVV10 narrows the host's gap by 0.22 eV (42%).", "The host was relaxed with its symmetry kept. On a coarser k-mesh that both codes took, VASP's gap with the supercell's PAW files differs from our DFT code's in HSE06 by +0.007 eV (+0.8%), and in DD-RSH-CAM by +0.060 eV (+5.9%). The conduction-band bottom is set by our DFT code's gap, so depths below it from VASP's cells would change by as much against VASP's own.", "DD-RSH-CAM's share of exact exchange comes from the electronic permittivity in r²SCAN, and wasn't made self-consistent. Fitted to the screening in the random-phase approximation on r²SCAN's bands, its inverse range is 1.16 Å⁻¹.", "The search can still miss a lower structure. In 91 settled defects of a random sample, twelve further random starting structures at each charge that they held lowered the least energy at some Fermi level by over 0.1 eV in 11, in r²SCAN's first supercell. The median of those falls was 0.4 eV (17% of the gap), and the largest 1.9 eV. Counting unstable charges too, 27 of 424 states fell by over 0.1 eV. This record's values include no such further random structures.", "To scale any error here, 0.1 eV is 11% of this crystal's gap in HSE06. The tests and other runs of ours that the methods' notes cite mostly used earlier builds of the programs."], "on r²SCAN+rVV10": ["Aligned by the mean electrostatic potential, HSE06's valence-band top lies 0.20 eV below r²SCAN+rVV10's, and its conduction-band bottom 0.18 eV above r²SCAN+rVV10's, whose gap is 0.50 eV with the supercell's settings. Unless it is said below, a deep level stays put while those edges move, so its depth changes by that edge's shift.", "With r²SCAN+rVV10, VASP also relaxed the states that are stable or nearly so in a larger supercell, of 128 atoms whose images lie 17.3 Å apart, and corrected them likewise. That changed their energies by +0.20 eV at 0, +0.25 eV at −1 and +0.13 eV at −2. In that cell they and the perfect crystal were last relaxed with four k-points in place of one, which by itself changed their energies by up to 0.06 eV, except that a state with a trapped or a widely spread carrier kept one, and takes that change from a state without it. The results include those changes, while the structures and the relaxation that follows a capture are the first cell's. Any other charge takes the change of the nearest one that was repeated. Counting from the valence-band top, the first cell alone gave (0/−1) at 0.34 eV; (−1/−2) at 0.67 eV. A still larger cell might move (−1/−2) and the formation energy by up to as much again, either way.", "Where one more hole or electron leaves the structure and the other spins much as they were, the number of such carriers that are taken to move with their band edge grows by at most one, and beyond the stable charges it doesn't fall. ", "At a charge of 0 and −1 the hole has a wide orbital made of the band's own states, so that hole's energy is counted from the valence-band top, and moves with it from r²SCAN to HSE06.", "At a charge of −1, it has 4 Sb at 2.56 Å, where Ga had 4 Sb at 2.64 Å. At a charge of −2, with one unpaired electron and 34% of the atoms' spin on one Pd, it has 4 Sb at 2.55 Å, where Ga had 4 Sb at 2.64 Å. At a charge of 0, with one unpaired electron and 36% of the atoms' spin on one Pd, it has 4 Sb at 2.56 to 2.60 Å, where Ga had 4 Sb at 2.64 Å.", "The following capture's numbers are only for information, and aren't settled, since a carrier has a wide orbital, which so small a cell confines. At a charge of 0 the defect can capture an electron from the conduction-band bottom, which frees 0.49 eV. The atoms then move, by 4.2 amu^½ Å in mass-weighted distance, and give 0.16 eV to phonons, so the emission peaks at 0.34 eV. By the forces that set off that motion, the phonons' mean energy is 16 meV, and so the Huang–Rhys factor is 9.9. That makes the band 0.12 eV wide at half its height in the cold, and 0.21 eV at 300 K. The two states' parabolas cross 0.19 eV up, which is the classical barrier to capture without light. Any error in HSE06's gap passes into these energies.", "Where Pd has a partly filled d or f shell, its levels are less sure, since r²SCAN misplaces such a shell.", "These further numbers aren't settled. A state at a charge of +1 isn't counted, since a carrier is too loosely held for this method to be trusted on its energy. If it is counted, then by r²SCAN+rVV10's own states, at +1, 0, −1, −2 and −3, (+1/0) lies 0.11 eV above the valence-band top. A carrier in a wide orbital is counted from its band edge there, and moves with it from r²SCAN to HSE06. The energy of so spread a hole depends on the cell. At its one k-point, the perfect crystal's highest filled level lies 0.14 eV below the valence-band top.", "At a charge of −3, where it isn't stable, the last carriers may be the band's own, which only so small a cell holds near the defect. The charge −1 is stable by only 0.08 eV, which is within this method's error, so it may not be stable at all.", "The chemical potentials rest on energies at 0 K in r²SCAN+rVV10, by our DFT code, of the elements, the host and any competing phases, each relaxed within its symmetry and searched for lower magnetic states in small cells. Those phases were picked from lists of known and predicted crystals by earlier calculations and learned potentials' estimates, so one may have been missed. Unmeasured cells that seem to be only the host with a little of the guest weren't counted."], "on HSE06": ["Our DFT code then relaxed the perfect cell and six of the defect's structures in HSE06, on the same lattice but without dispersion forces. The perfect cell's atoms hardly moved. The valence-band top is the perfect cell's highest level, moved by HSE06's step from its k-point to the true top, and the gap of 0.9 eV is HSE06's by our DFT code.", "A carrier is widely spread in the hybrid. In so small a cell such a hole's exchange with itself and the size correction tend to make its level too deep, and it may really be shallow. The levels beside a charge of +1 aren't settled.", "At each structure's end our DFT code searched for a lower electronic state, with the net spin free. The atoms were held in that search, so it can miss a state that is lower only once they have moved. For the states that count it found none more than 0.03 eV lower.", "With r²SCAN+rVV10, VASP also relaxed the states that are stable or nearly so in a larger supercell, of 128 atoms whose images lie 17.3 Å apart, and corrected them likewise. That changed their energies by +0.20 eV at 0, +0.25 eV at −1 and +0.13 eV at −2. In that cell they and the perfect crystal were last relaxed with four k-points in place of one, which by itself changed their energies by up to 0.06 eV, except that a state with a trapped or a widely spread carrier kept one, and takes that change from a state without it. HSE06 wasn't run in that cell, and its energies at those charges are given the same changes. A still larger cell might move a level by up to as much again, either way. Any other charge takes the change of the nearest one that was repeated.", "As the Fermi level rises through the gap, the defect's charge seems to go from +1 to 0, then −1, then −2. (+1/0) isn't settled, and came out 0.01 eV above the valence-band top and 0.87 eV below the conduction-band bottom. (0/−1) lies 0.27 eV above the valence-band top and 0.60 eV below the conduction-band bottom. (−1/−2) lies 0.65 eV above the valence-band top and 0.23 eV below the conduction-band bottom.", "Counting from the valence-band top, the study from r²SCAN+rVV10's energies, in the same gap, has (0/−1) at 0.38 eV; (−1/−2) at 0.55 eV.", "At a charge of −1, it has 4 Sb at 2.56 Å, where Ga had 4 Sb at 2.64 Å. At a charge of 0, with one unpaired electron and 40% of the atoms' spin on one Pd and one Sb, it has 4 Sb at 2.56 to 2.60 Å, where Ga had 4 Sb at 2.64 Å. At a charge of −2, with one unpaired electron and 59% of the atoms' spin on one Pd and two Sb, it has 4 Sb at 2.55 Å, where Ga had 4 Sb at 2.64 Å. At a charge of +1, it has 4 Sb at 2.56 to 2.63 Å, where Ga had 4 Sb at 2.64 Å.", "The defect's own relaxation in HSE06 gained 0.01 eV at +1, 0.01 eV at 0, 0.01 eV at −1, 0.00 eV at −2 and 0.01 eV at −3. At a charge of +1 a carrier has a wide orbital, which in so small a cell gains up to 0.09 eV too much by exchange with itself, so it may be bound that much less.", "The following capture's numbers are only for information, and aren't settled, since a carrier has a wide orbital, which so small a cell confines. At a charge of 0 the defect can capture an electron from the conduction-band bottom, which frees 0.60 eV. The atoms then move, by 4.3 amu^½ Å in mass-weighted distance, and give 0.18 eV to phonons, so the emission peaks at 0.43 eV. By the forces that set off that motion, the phonons' mean energy is 16 meV, and so the Huang–Rhys factor is 11. That makes the band 0.12 eV wide at half its height in the cold, and 0.23 eV at 300 K. The two states' parabolas cross 0.26 eV up, which is the classical barrier to capture without light. Any error in HSE06's gap passes into these energies.", "Where Pd has a partly filled d or f shell, its levels are less sure, since its starting structures and spins come from semilocal functionals, and a hybrid too can misplace such a shell. That near the conduction-band bottom, and at so high a charge, (−1/−2) may not lie in the gap at all, given the error of the correction for the cell's size."], "on DD-RSH-CAM": ["Our DFT code then relaxed the perfect cell and six of the defect's structures in DD-RSH-CAM, on the same lattice but without dispersion forces. The perfect cell's atoms hardly moved. The valence-band top is the perfect cell's highest level, moved by DD-RSH-CAM's step from its k-point to the true top, and the gap of 1.0 eV is DD-RSH-CAM's by our DFT code. DD-RSH-CAM's share of exact exchange falls from 100% at short range to 7% at long range, which is the inverse of the crystal's electronic permittivity, and is half way between at 0.4 Å.", "A carrier is widely spread in the hybrid. In so small a cell such a hole's exchange with itself and the size correction tend to make its level too deep, and it may really be shallow. The levels beside a charge of +1 aren't settled.", "A charge of +1 isn't counted, since its last carriers are probably the band's own, which only so small a cell holds near the defect.", "At each structure's end our DFT code searched for a lower electronic state, with the net spin free. The atoms were held in that search, so it can miss a state that is lower only once they have moved. For the states that count it found none more than 0.03 eV lower.", "With r²SCAN+rVV10, VASP also relaxed the states that are stable or nearly so in a larger supercell, of 128 atoms whose images lie 17.3 Å apart, and corrected them likewise. That changed their energies by +0.20 eV at 0, +0.25 eV at −1 and +0.13 eV at −2. In that cell they and the perfect crystal were last relaxed with four k-points in place of one, which by itself changed their energies by up to 0.06 eV, except that a state with a trapped or a widely spread carrier kept one, and takes that change from a state without it. DD-RSH-CAM wasn't run in that cell, and its energies at those charges are given the same changes. A still larger cell might move a level by up to as much again, either way. Any other charge takes the change of the nearest one that was repeated.", "As the Fermi level rises through the gap, the defect's charge seems to go from +1 to 0, then −1, then −2. (+1/0) isn't settled, and came out 0.04 eV above the valence-band top and 0.97 eV below the conduction-band bottom. (0/−1) lies 0.29 eV above the valence-band top and 0.72 eV below the conduction-band bottom. (−1/−2) lies 0.66 eV above the valence-band top and 0.35 eV below the conduction-band bottom.", "Counting from the valence-band top, the study from r²SCAN+rVV10's energies, in HSE06's gap of 0.9 eV, has (0/−1) at 0.38 eV; (−1/−2) at 0.55 eV. That puts (0/−1) 0.49 eV and (−1/−2) 0.33 eV below HSE06's conduction-band bottom.", "At a charge of −1, it has 4 Sb at 2.55 Å, where Ga had 4 Sb at 2.64 Å. At a charge of 0, with one unpaired electron and 40% of the atoms' spin on one Pd and one Sb, it has 4 Sb at 2.55 to 2.58 Å, where Ga had 4 Sb at 2.64 Å. At a charge of −2, with one unpaired electron and 60% of the atoms' spin on one Pd and two Sb, it has 4 Sb at 2.54 Å, where Ga had 4 Sb at 2.64 Å. At a charge of +1, it has 4 Sb at 2.54 to 2.61 Å, where Ga had 4 Sb at 2.64 Å.", "The defect's own relaxation in DD-RSH-CAM gained 0.01 eV at +1, 0.01 eV at 0, 0.01 eV at −1, 0.00 eV at −2 and 0.00 eV at −3. At a charge of +1 and 0 a carrier has a wide orbital, which in so small a cell gains up to 0.11 eV too much by exchange with itself, so it may be bound that much less.", "The following capture's numbers are only for information, and aren't settled, since a carrier has a wide orbital, which so small a cell confines. At a charge of −2 the defect can capture a hole from the valence-band top, which frees 0.66 eV. The atoms then move, by 2.1 amu^½ Å in mass-weighted distance, and give 0.09 eV to phonons, so the emission peaks at 0.57 eV. By the forces that set off that motion, the phonons' mean energy is 19 meV, and so the Huang–Rhys factor is 4.5. That makes the band 0.10 eV wide at half its height in the cold, and 0.16 eV at 300 K. The two states' parabolas cross 0.93 eV up, which is the classical barrier to capture without light. Any error in DD-RSH-CAM's gap passes into these energies.", "Where Pd has a partly filled d or f shell, its levels are less sure, since its starting structures and spins come from semilocal functionals, and a hybrid too can misplace such a shell."]}, "run_times": ["HSE06 single point, with a search for lower states, in our DFT code, 2 runs (54 atoms): 275 to 458 s each on 8 vCPUs (AMD EPYC, Intel Xeon).", "HSE06 relaxation, with a search for lower states, in our DFT code, 8 runs (54 atoms): 132 to 3,168 s each on 8 vCPUs (AMD EPYC, Intel Xeon).", "HSE06 band edges of the host in our DFT code (2 atoms): 5 s on 16 vCPUs (AMD EPYC).", "DD-RSH-CAM single point, with a search for lower states, in our DFT code, 2 runs (54 atoms): 276 to 374 s each on 8 vCPUs (AMD EPYC, Intel Xeon).", "DD-RSH-CAM relaxation, with a search for lower states, in our DFT code, 7 runs (54 atoms): 316 to 2,315 s each on 8 vCPUs (AMD EPYC, Intel Xeon).", "DD-RSH-CAM band edges of the host in our DFT code (2 atoms): 7 s on 16 vCPUs (AMD EPYC).", "HSE06 single point of a reference in our DFT code, 2 runs (1 to 4 atoms): 12 to 24 s each on 8 vCPUs (AMD EPYC).", "r²SCAN+rVV10 single point, with a search for lower states, in our DFT code, 4 runs (54 atoms): 69 to 239 s each on 8 vCPUs (Intel Xeon).", "r²SCAN+rVV10 single point of a reference in our DFT code, 2 runs (1 to 4 atoms): 3 to 4 s each on 8 vCPUs (AMD EPYC, Intel Xeon)."]}